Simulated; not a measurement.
{"formula": "Zn4Si2O7(OH)2·H2O", "space_group": "Imm2", "property": "large polarons", "method": {"name": "r²SCAN, by Fröhlich's model and Feynman's solution of it, from the band masses, the Born charges and the vibrations at Γ", "program": "dft", "known_error": "In our tests on six simple semiconductors and halides, the electrons' coupling lay within 20% of the value that follows from measurements in five (listed by Devreese, arXiv:cond-mat/0004497) and was half of it in CuCl (whose measured phonon we took from memory), and holes, edges of d or f bands and compounds of Pb, Bi or Po weren't tested."}, "notes": ["Masses are in electron masses, at the polar phonons' energy from each band edge, and α is the Fröhlich coupling. The model leaves out short-range forces, which can trap a carrier whatever its α.", "Here k is in the reciprocal vectors of the cell that is given.", "The remaining notes are on the crystal's structure and ground state.", "The gap in r²SCAN is typically 20 to 30% too narrow, by our tests."], "caution": "Some of these results are doubtful; see the notes after them.", "values": {"electron_frohlich_coupling": 2.16, "electron_polaron_binding_meV": 129, "electron_polaron_mass_m_e": 0.65, "hole_frohlich_coupling": null, "hole_polaron_binding_meV": null, "hole_polaron_mass_m_e": null, "mean_longitudinal_polar_phonon_meV": 58}, "structure": {"cell": {"a": 8.423, "b": 10.719, "c": 5.089}, "sites": [["Zn", "8e", 0.2029, 0.1623, 0], ["H", "4c", 0.3778, 0, 0.1736], ["H", "4c", 0.411, 0, 0.6481], ["Si", "4d", 0, 0.1465, 0.507], ["O", "2a", 0, 0, 0.5937], ["O", "2b", 0, 0.5, 0.0269], ["O", "4c", 0.3042, 0, 0.0276], ["O", "4d", 0, 0.165, 0.191], ["O", "8e", 0.1599, 0.2061, 0.6343]], "relaxed_in": "r²SCAN", "starting_structure": "a measured one from the Crystallography Open Database"}, "ground_state": {"method": "r²SCAN", "program": "dft", "energy_above_hull_meV_per_atom": 14, "magnetic_order": "none"}, "notes_on_the_results": {"notes": ["ε∞ is 2.67 and ε₀ is 5.82, and 1/ε∞ − 1/ε₀, as a mean over directions, is 0.202. The longitudinal polar modes that screen most lie between 21 and 125 meV. One mean stands for them only roughly.", "Electrons, at Γ: the conductivity mass is 0.43, and α uses ⟨√m⟩² = 0.43. Summed over the polar modes, α is 2.16, and with a mean phonon of 58 meV the length √(ħ/2mω) is 12.4 Å. The polaron is bound by 129 meV, and its mass is 0.65.", "Holes, at a point near k = (0, 0.86, 0.4): the conductivity mass is 3.3, and α uses ⟨√m⟩² = 4.2. Summed over the polar modes, α is 7.01, and with a mean phonon of 57 meV the length √(ħ/2mω) is 4.0 Å. The polaron is bound by 465 meV, and its mass is 200. With the band's anisotropy, the coupling is taken to add to the polaron's mass as α = 8.91 would in a round band. By direction and band, the masses run from about 2.1 to 17 or more, so one mass stands for them only roughly. The polaron's binding and mass are unsure, since so strongly coupled a carrier may well trap itself and hop, which a large polaron's model doesn't describe. None of these numbers for the holes counts as a value, since in r²SCAN another valley at a point near k = (0.16, 0.5, 0.5), or a flat stretch of the band, lies within 0.05 eV of their edge, and the model leaves that out."]}, "run_times": {"this_property": ["r²SCAN DFPT Γ-point phonons, permittivity and Born charges with their ground state (20 atoms, 45 k-points, further k-points of its own for the field's response): 1.9 min on 4 vCPUs (Intel Xeon 6975P-C).", "r²SCAN single point with band energies, 2 runs (20 atoms, 45 k-points): 12 s (bands at 56 k-points) and 32 s (bands at 203 k-points) on 16 vCPUs.", "r²SCAN single point with band energies, 3 runs (20 atoms, 45 k-points): from 16 s (bands at 8 k-points) to 17 s (bands at 5 k-points) on 4 vCPUs (Intel Xeon), summing to 49 s.", "Together these used 23 vCPU-minutes."]}}